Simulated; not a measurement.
{"formula": "Tl2CrPaS4", "space_group": "P2/m", "property": "magnetic ground state among collinear orders", "method": {"name": "r²SCAN", "program": "dft", "known_error": "On compounds of Ce, Yb and the actinides in our tests, it told rightly whether a magnet has a net moment or is an antiferromagnet in 29 of 41, and gave moments to 30 of 43 that have no magnetic order. Its competing phases and elements may have used any of our builds. Put on one zero, their energies agreed within 0.13 meV per atom in nine of ten, but about one magnetic run in fifty ended in another state."}, "notes": ["The moments are spins alone, and a site's is that within a sphere whose radius is about 0.4 of its atom's shortest bond.", "A label such as Tl1 counts that element's sites, in the structure's order.", "The values with spin–orbit coupling rest on a further run, with no atom moved and the spins started along c. All the others leave it out.", "The polarisation is averaged over about 0.1 eV.", "Moments that are too large can reverse the polarisation's sign, as they do in iron.", "Few compounds of Pa have been made, so a missing competing phase is likelier than usual.", "A partly filled 5f shell has several states in r²SCAN, and a calculation can end in one that is up to 0.1 eV per atom above the lowest, with another gap and another ranking of the magnetic orders.", "The moments on protactinium are the spins alone, without the orbital moment, which opposes the spin and is usually as large or larger. The real moments on protactinium, and their order, may be quite different, or they may vanish.", "In our tests r²SCAN made most magnetic metals' net moments too large, a few by over half. A weak moment can be several times too large, and even a large one may not be real.", "Without a U, r²SCAN can turn an insulating sulfide or selenide with moments into a metal, as r²SCAN did GaV₄S₈ in our tests, though most such metals had no gap in HSE06 either."], "caution": "Some of these results are doubtful; see the notes after them.", "structure": {"cell": {"a": 6.595, "b": 3.842, "c": 8.83, "beta": 118.84}, "sites": [["Tl", "1a", 0, 0, 0], ["Tl", "1e", 0.5, 0.5, 0], ["Cr", "1c", 0, 0, 0.5], ["Pa", "1h", 0.5, 0.5, 0.5], ["S", "2m", 0.4705, 0, 0.7035], ["S", "2n", 0.0318, 0.5, 0.3235]], "relaxed_in": "r²SCAN", "starting_structure": "a calculated one from the Alexandria database"}, "values": {"magnetic_order": "ferromagnetic", "kind_of_order_is_decided_in_this_method": false, "net_moment_μB_per_formula_unit": 4.99, "magnetisation_T": 0.3, "site_moments_μB": {"Tl1": 0.05, "Cr": 3.46, "Pa": 0.74, "S2": -0.05}, "spin_polarisation_at_fermi_level_percent": 84, "with_spin_orbit": {"sizes_of_spin_moments_μB": {"Cr": 3.47, "Pa": 0.62}, "net_spin_moment_μB_per_formula_unit": 4.85}, "without_it_on_the_same_k_points": {"sizes_of_spin_moments_μB": {"Cr": 3.47, "Pa": 0.73}, "net_spin_moment_μB_per_formula_unit": 4.97}, "list_of_orders": [{"order": "parallel spins", "energy_meV_per_magnetic_atom": 0}, {"order": "spins opposed in none of the Cr–Pa pairs at 3.81 Å and half at 8.04 Å", "energy_meV_per_magnetic_atom": 2.2}, {"order": "spins opposed in none of the Cr–Pa pairs at 3.81 Å and all at 8.04 Å", "energy_meV_per_magnetic_atom": 7.0}, {"order": "spins opposed in half of the Cr–Pa pairs at 3.81 Å and half at 8.04 Å (0.6 μB on Pa)", "energy_meV_per_magnetic_atom": 17.6}, {"order": "Cr opposed to Pa (spins opposed in all of the Cr–Pa pairs at 3.81 Å and all at 8.04 Å) (0.4 μB on Pa)", "energy_meV_per_magnetic_atom": 24}]}, "ground_state": {"method": "r²SCAN", "program": "dft", "energy_above_hull_meV_per_atom": 65}, "notes_on_the_results": {"notes": ["By their coarse meshes of k-points, the list's energies can be several meV off.", "The crystal's relaxation moved far from the starting structure.", "The magnetic order is undecided, since the lowest states are too close to rank with confidence. One of them has opposed spins and no net moment, and the values are for another.", "This is the lowest state found from 16 collinear starts. The list's distances and energies, per Cr or Pa atom, are from rougher runs with fewer k-points, on the structure relaxed from parallel spins. With the two compared states relaxed and with the full k-points, the best other state of short period (spins opposed in none of the pairs at 3.81 Å and all at 8.04 Å) lies 7.5 meV per Cr or Pa atom higher. An order that turns over less often, as with two layers up and two down, or unevenly, as with one spin in four, lies closer to parallel spins, at +3.1 meV per Cr or Pa atom with the full k-points, but isn't counted as the best other state. The list leaves out further states, from +23 up.", "It isn't a half-metal: the minority spin has a gap of 1.69 eV, but the Fermi level lies 0.06 eV above it. r²SCAN puts the filled 5f levels of protactinium too high and the empty ones too low, which can close a gap, and then makes its magnetic order and spin polarisation unreliable.", "Spin–orbit coupling takes the ground state's density of states at the Fermi level from 0.27 to 0.32 per eV per atom."]}}